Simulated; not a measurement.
{"formula": "ZrP2S6", "space_group": "P4_2/m", "property": "point defect", "of": {"defect": "P vacancy"}, "method": {"name": "r²SCAN supercell at one k-point, searched from several starting structures in PBEsol, corrected for its size, and set against HSE06's band edges", "program": "VASP 6.6.1, with our DFT code for the band edges and the permittivity, and pydefect 0.10.1 for the correction", "known_error": "This sort of defect wasn't checked systematically, but donors' levels deeper than 0.1 eV were 0.4 eV from measured ones on average, and anion vacancies' 0.6 eV; formation energies were 0.5 eV off for Schottky and Frenkel pairs, nearly all in halides, and a like calculation of neutral oxygen vacancies was 0.8 eV off."}, "notes": ["Charges from +3 to −1 were calculated, in a supercell of 54 atoms whose images lie 9.6 Å apart. There, at one mean-value k-point, away from Γ, VASP relaxed 16 defect structures with PBEsol, and then, with r²SCAN, the best at each charge that the defect held. A relaxation stops, often at its first step in the second functional, once it is predicted to gain under 4 meV more in the first or 8 meV in the second, and that gain is counted. One that runs out of steps may have up to 50 meV left. The size correction (after Kumagai and Oba) uses a static permittivity of 7.3 to 11.9 by axis.", "The remaining notes are on the crystal's structure and ground state.", "The gap in r²SCAN is typically 20 to 30% too narrow, by our tests."], "caution": "Some of these results are doubtful; see the notes after them.", "structure": {"cell": {"a": 6.8, "c": 9.548}, "sites": [["Zr", "2e", 0, 0, 0.25], ["P", "4j", 0.0554, 0.3431, 0], ["S", "4j", 0.1807, 0.8405, 0], ["S", "8k", 0.207, 0.3066, 0.1791]], "relaxed_in": "r²SCAN", "starting_structure": "a calculated one from the Materials Project"}, "values": {"host_band_gap_eV": 2.5, "stable_charges": null, "transition_levels": [{"charges": "+1/0", "above_valence_band_eV": null, "below_conduction_band_eV": null}], "formation_energy_with_fermi_level_at_valence_band_top_eV": {"+3": 0.85, "+2": 0.57, "+1": 0.47, "0": null}, "formation_energy_with_fermi_level_in_mid_gap_eV": 1.73, "growth_for_these_energies": {"favours_the_defect": "most", "chemical_potentials_from_elements_at_0_K_eV": {"P": -0.35}, "in_equilibrium_with": ["solid ZrS₂ from the Materials Project", "solid ZrP₂S₇ from the Materials Project"]}, "opposite_growth": {"chemical_potentials_from_elements_at_0_K_eV": {"P": 0.0}, "in_equilibrium_with": ["elemental P"], "adds_to_formation_energy_eV": 0.35}}, "ground_state": {"method": "r²SCAN", "program": "our DFT code", "energy_above_hull_meV_per_atom": 0, "magnetic_order": "none"}, "notes_on_the_results": {"notes": ["Aligned by the mean electrostatic potential, HSE06's valence-band top lies 0.38 eV below r²SCAN's, and its conduction-band bottom 0.21 eV above r²SCAN's, whose gap is 1.92 eV with the supercell's settings. Unless it is said below, a deep level stays put while those edges move, so its depth changes by that edge's shift.", "The level (+1/0) isn't settled: at a charge of 0, the search for a trapped electron found only one that has at most a quarter of its orbital on any one atom, and whose depth this method can't give. Such a carrier can still be a small polaron that one atom shares with its neighbours. By r²SCAN or r²SCAN+rVV10, with the self-interaction taken out, most that we examined had over two thirds of their orbital on seven atoms. Whatever that state's energy, the charges +1 and −1 cross 1.62 eV above the valence-band top and 0.88 eV below the conduction-band bottom, so the donor level is at least that deep.", "At a charge of +1, one S atom nearby moves 1.7 Å, into the empty site, and then has 2 S at 2.03 Å and 1 P at 2.29 Å. At a charge of −1, its 3 nearest S (at first 2.02 Å away) move about 0.3 Å inwards, and its nearest P (at first 2.26 Å away) moves about 0.15 Å inwards.", "At a charge of +3 it or the atoms near it can rearrange, but the best such structure that was found misses being stable by 0.37 eV where it comes nearest: one S atom nearby moves 1.6 Å, and then has 2 S at 2.02 to 2.23 Å, while one other S atom moves 1.6 Å towards the site.", "These further numbers aren't settled. A state at a charge of 0 isn't counted, since a carrier might trap itself more deeply. If it is counted, then by r²SCAN's own states, at +3, +2, +1, 0 and −1, the metastable (+1/0) lies 0.64 eV below the conduction-band bottom. At a charge of 0 the search for a trapped electron found one that is bound by 0.77 eV, but only 23% of it lies on its leading atom. The distortion that traps the electron costs 0.79 eV, so that its light would peak at 0.95 eV.", "Whether a charge more negative than 0 is stable isn't known, since that turns on an energy that this method can't give.", "These numbers aren't settled, and are only for information. The charges that came out stable are +1 and −1. With the Fermi level at the valence-band top, the formation energy came out at 2.82 eV or less at a charge of 0 and 3.72 eV at −1. A bound isn't a run's energy, but that of the next charge with a weakly bound carrier added. Counted from the valence-band top, the runs put the level (+1/−1) at 1.62 eV.", "At a charge of +1 it has in effect become S on P's site beside a vacancy of S. No barrier to that change was calculated, so a plain vacancy may persist, with other levels. Only the nearest neighbours are listed, so longer bonds may be left out. HSE06 often makes so wide a gap too narrow, by a few tenths of an eV or, in the widest, by over 2 eV, so levels may lie further from one edge or both than is given, and one just inside the true gap may be missed. The edges' error also passes into the formation energies of charged states, and of those with a shallow or localised carrier.", "Another form of this crystal is 1 meV per atom lower, so this one may be unstable to a distortion that this supercell can't hold."]}, "run_times": {"this_property": ["Our DFT code, r²SCAN single point (18 atoms, 36 k-points): 9 s on 4 vCPUs (AMD EPYC).", "Our DFT code, HSE06 single point with band energies (18 atoms, 32 k-points, bands at 2 k-points): 99 s on 16 vCPUs (AMD EPYC).", "Our DFT code, r²SCAN single point with band energies (18 atoms, 54 k-points, bands at 4 k-points): 12 s on 4 vCPUs (AMD EPYC).", "Our DFT code, r²SCAN DFPT Γ-point phonons, permittivity and Born charges with their ground state (18 atoms, 36 k-points, further k-points of its own for the field's response): 63 s on 16 vCPUs (AMD EPYC).", "pydefect, finite-size charge corrections, 32 runs: 1 to 3 s each on 4 vCPUs, summing to 76 s.", "Its runs, timed or not, include those on the perfect crystal, and any on an element, but not those behind its hull of competing phases."]}}